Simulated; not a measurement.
{"formula": "K3(SeO4)F", "space_group": "I4/mcm", "property": "point defect", "of": {"defect": "F on O's site"}, "method": {"name": "r²SCAN supercell at one k-point, searched from several starting structures in PBEsol, corrected for its size, and set against HSE06's band edges", "program": "VASP 6.6.1, with our DFT code for the band edges and the permittivity, and pydefect 0.10.1 for the correction"}, "notes": ["Charges from +1 to −1 were calculated, in a supercell of 72 atoms whose images lie 10.3 Å apart. There, at one mean-value k-point, away from Γ, VASP relaxed eleven defect structures with PBEsol, and then, with r²SCAN, the best at each charge that the defect held. A relaxation stops, often at its first step in the second functional, once it is predicted to gain under 4 meV more in the first or 8 meV in the second, and that gain is counted. One that runs out of steps may have up to 50 meV left. The size correction (after Kumagai and Oba) uses a static permittivity of 6.5 to 8.8 by axis.", "The remaining notes are on the crystal's structure and ground state.", "The gap in r²SCAN is typically 20 to 30% too narrow, by our tests."], "caution": "Some of these results are doubtful; see the notes after them.", "structure": {"cell": {"a": 7.282, "c": 11.429}, "sites": [["K", "4a", 0, 0, 0.25], ["K", "8h", 0.1875, 0.6875, 0], ["Se", "4b", 0, 0.5, 0.25], ["O", "16l", 0.1286, 0.6286, 0.3356], ["F", "4c", 0, 0, 0]], "relaxed_in": "r²SCAN", "starting_structure": "a calculated one from the Materials Project"}, "values": {"host_band_gap_eV": 6.21, "stable_charges": [1, 0, -1], "transition_levels": [{"charges": "+1/0", "above_valence_band_eV": 2.61, "below_conduction_band_eV": 3.6}, {"charges": "0/-1", "above_valence_band_eV": 3.16, "below_conduction_band_eV": 3.05}], "formation_energy_with_fermi_level_at_valence_band_top_eV": {"+1": -1.18, "0": 1.44, "-1": 4.59}, "formation_energy_with_fermi_level_in_mid_gap_eV": 1.44, "growth_for_these_energies": {"favours_the_defect": "most", "chemical_potentials_from_elements_at_0_K_eV": {"F": -2.81, "O": -1.1}, "in_equilibrium_with": ["O₂ gas at 1000 K and 1 bar", "solid KF from the Materials Project", "solid K₂Se₂O₅ from the Materials Project"]}, "opposite_growth": {"chemical_potentials_from_elements_at_0_K_eV": {"F": -4.47, "O": -1.1}, "in_equilibrium_with": ["O₂ gas at 1000 K and 1 bar", "solid K₆(SeO₅)(SeO₄) from the Materials Project"], "adds_to_formation_energy_eV": 1.66}, "unpaired_electrons": {"+1": 0, "0": 1, "-1": 0}, "capture_of_a_carrier": {"charge_before": -1, "captures": "hole", "zero_phonon_line_eV": 3.16, "relaxation_energy_eV": 1.4, "mean_phonon_energy_meV": 44, "huang_rhys_factor": 32.0, "classical_barrier_to_nonradiative_capture_eV": 0.55, "emission_peak_if_radiative_eV": 1.76, "emission_width_at_300_K_eV": 0.7}}, "ground_state": {"method": "r²SCAN", "program": "our DFT code", "energy_above_hull_meV_per_atom": 0, "magnetic_order": "none"}, "notes_on_the_results": {"notes": ["Aligned by the mean electrostatic potential, HSE06's valence-band top lies 0.85 eV below r²SCAN's, and its conduction-band bottom 0.42 eV above r²SCAN's, whose gap is 4.94 eV with the supercell's settings. Unless it is said below, a deep level stays put while those edges move, so its depth changes by that edge's shift.", "At a charge of +1, it has 1 Se at 1.79 Å, where O had 1 Se at 1.65 Å. At a charge of 0, with one unpaired electron and 84% of the atoms' spin on two O, one Se and one F, it has 1 Se at 2.13 Å and 4 K at 2.50 to 3.01 Å, where O had 1 Se at 1.65 Å and 2 K at 2.67 to 3.00 Å, and lies 0.5 Å off the site. At a charge of −1, it has 4 K at 2.38 to 2.88 Å and 1 Se at 2.45 Å, where O had 1 Se at 1.65 Å and 1 K at 3.00 Å, and lies 0.8 Å off the site.", "At a charge of −1 the defect can capture a hole from the valence-band top, which frees 3.16 eV. The atoms then move, by 3.8 amu^½ Å in mass-weighted distance, and give 1.40 eV to phonons, so the emission peaks at 1.76 eV. Of that relaxation, 0.52 eV is the correction for the cell's size, mostly for the ions' polarisation beyond it. The motion and its forces are only those within the cell. By the forces that set off that motion, the phonons' mean energy is 44 meV, and so the Huang–Rhys factor is 32. That makes the band 0.58 eV wide at half its height in the cold, and 0.70 eV at 300 K. The two states' parabolas cross 0.55 eV up, which is the classical barrier to capture without light. Any error in HSE06's gap passes into these energies. Stiff modes rule the phonons' mean energy, so the Huang–Rhys factor is a lower bound. The hole is taken from its band's edge, though by this method it first traps itself in this crystal, by 1.02 eV, which would lower the zero-phonon line by as much. In our tests in GaN, this method's emission peaks were 0.15 to 0.9 eV too low.", "F₂ and O₂ are taken as no richer than at 1000 K and 1 bar, and all else is at 0 K. With the Fermi level less than 1.18 eV above the valence-band top, or less than 1.62 eV below the conduction-band bottom, its energy is below zero, so it would form until it had pushed the Fermi level back.", "Only the nearest neighbours are listed, so longer bonds may be left out. HSE06 often makes so wide a gap too narrow, by a few tenths of an eV or, in the widest, by over 2 eV, so levels may lie further from one edge or both than is given, and one just inside the true gap may be missed. The edges' error also passes into the formation energies of charged states, and of those with a shallow or localised carrier."], "on_the_method": {"known_error": "This sort of defect wasn't checked systematically, but donors' levels deeper than 0.1 eV were 0.4 eV from measured ones on average, and anion vacancies' 0.6 eV; formation energies were 0.5 eV off for Schottky and Frenkel pairs, nearly all in halides, and a like calculation of neutral oxygen vacancies was 0.8 eV off."}}, "run_times": {"this_property": ["Our DFT code, r²SCAN single point (18 atoms, 32 k-points): 11 s on 4 vCPUs (Intel Xeon).", "Our DFT code, HSE06 single point (18 atoms, 16 k-points): 21 s on 16 vCPUs (Intel Xeon).", "Our DFT code, r²SCAN single point with band energies (18 atoms, 75 k-points, bands at 4 k-points): 14 s on 4 vCPUs (Intel Xeon).", "Our DFT code, r²SCAN DFPT Γ-point phonons, permittivity and Born charges with their ground state (18 atoms, 32 k-points, further k-points of its own for the field's response): 17 s on 16 vCPUs (AMD EPYC).", "pydefect, finite-size charge corrections, 10 runs: 2 to 3 s each on 4 vCPUs, summing to 25 s.", "Its runs, timed or not, include those on the perfect crystal, and any on an element, but not those behind its hull of competing phases."]}}